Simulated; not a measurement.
{"formula": "Ca2SnS3", "space_group": "Immm", "property": "relaxed structure and formation energy", "method": {"name": "r²SCAN", "program": "dft", "known_error": "On compounds other than oxides and halides in our tests, it missed measured formation enthalpies by 0.06 eV per atom and volumes by 1.6% on average. Its competing phases and elements may have used any of our builds. Put on one zero, their energies agreed within 0.13 meV per atom in nine of ten, but about one magnetic run in fifty ended in another state."}, "notes": ["A learned potential took the relaxation's first steps, and DFT finished it. No distortion of lower symmetry was looked for, except any that an order of spins or orbitals brings, so the crystal may be unstable against one.", "The values with spin–orbit coupling rest on a further run, with no atom moved. All the others leave it out.", "The hull is built from a list of measured and predicted phases of these elements, in the same method. Most of those were relaxed by a learned potential and then loosely by DFT, which in a few left the potential's cell as it was.", "A label such as S1 counts that element's sites, in the structure's order.", "The formation energy is relative to fcc Ca, grey Sn and orthorhombic S₈.", "Our list of phases has no other structure of this formula, so none was compared.", "The gap in r²SCAN is typically 20 to 30% too narrow, by our tests."], "structure": {"cell": {"a": 4.057, "b": 5.744, "c": 12.265}, "sites": [["Ca", "4i", 0, 0, 0.3345], ["Sn", "2a", 0, 0, 0], ["S", "2d", 0.5, 0, 0.5], ["S", "4j", 0.5, 0, 0.1721]], "relaxed_in": "r²SCAN", "before_relaxation": {"source": "a calculated one from the Alexandria database", "space_group": "Immm", "cell": {"a": 4.074, "b": 5.761, "c": 12.315}, "sites": [["Ca", "4i", 0, 0, 0.3345], ["Sn", "2a", 0, 0, 0], ["S", "2d", 0.5, 0, 0.5], ["S", "4j", 0.5, 0, 0.1725]]}}, "values": {"formation_energy_eV_per_atom": -1.749, "energy_above_hull_meV_per_atom": 54, "cohesive_energy_eV_per_atom": 4.46, "band_gap_eV": 1.65, "gap_is_direct": false, "least_direct_gap_eV": 1.68, "density_g_per_cm3": 3.43, "volume_Å3_per_atom": 23.82, "magnetic_order": "none", "formation_energy_with_spin_orbit_eV_per_atom": -1.745, "band_gap_with_spin_orbit_eV": 1.6, "least_direct_gap_with_spin_orbit_eV": 1.62, "dimensions_of_bonding": 3, "is_polar": false, "nearest_neighbours_Å": {"Ca–S": 2.84, "Sn–S": 2.87}, "neighbours": {"Ca": "6 S (2 at 2.84 and 4 at 2.87 Å) [CaS₆ octahedron]", "Sn": "6 S (2 at 2.87 and 4 at 2.93 Å) [SnS₆ octahedron]", "S1": "4 Ca at 2.87 Å and 2 Sn at 2.87 Å", "S2": "4 Ca (2 at 2.84 and 2 at 2.87 Å) and 2 Sn at 2.93 Å"}, "lowest_mixture_of_other_formulas": [{"formula": "CaS", "space_group": "Fm-3m", "share_of_atoms": 0.667, "formation_energy_eV_per_atom": -2.461, "structure_is_from": "the Materials Project"}, {"formula": "SnS", "space_group": "Pnma", "share_of_atoms": 0.333, "formation_energy_eV_per_atom": -0.488, "structure_is_from": "the Materials Project"}], "energy_above_that_mixture_meV_per_atom": 54}, "notes_on_the_results": {"notes": ["Through its 6 S, Ca shares edges with 7 Ca and 5 Sn, and corners with 4 Ca (Ca–S–Ca 177 to 180°) and 2 Sn. Through its 6 S, Sn shares edges with 10 Ca and 2 Sn, and corners with 4 Ca and 2 Sn (Sn–S–Sn 180°).", "The relaxed crystal is itself among the listed phases, one from Alexandria.", "No moments survive from a start with parallel spins.", "The band gap is indirect, from the zone-boundary point k = (0, 0.5, 0.5) to the zone-boundary point k = (0.5, 0.5, 0). The least direct gap lies at the zone-boundary point k = (0, 0.5, 0.5). Here k is in the reciprocal axes of the conventional cell."]}, "run_times": {"relaxation_and_ground_state": ["The learned potential PET-MAD, first guess at the structure, which DFT may not use (6 atoms): 24 s on 4 vCPUs (AMD EPYC).", "r²SCAN single point, 3 runs (6 atoms): from 7 s (48 k-points) to 9 s (64 k-points, spin-polarised) on 4 vCPUs (AMD EPYC), summing to 24 s.", "r²SCAN relaxation, 2 runs (6 atoms, 4 steps): 9 s (64 k-points) and 17 s (243 k-points) on 4 vCPUs (AMD EPYC).", "r²SCAN single point with band energies, 4 runs (6 atoms, 64 k-points): from 6 s (bands at 17 k-points) to 11 s (bands at 98 k-points) on 4 vCPUs (AMD EPYC), summing to 34 s.", "r²SCAN+SOC single point with band energies (6 atoms, 48 k-points, bands at 10 k-points): 11 s on 4 vCPUs (AMD EPYC).", "Together these used 7.9 vCPU-minutes."]}}